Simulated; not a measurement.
{"formula": "YRh2B2C", "space_group": "I4/mmm", "property": "electron–phonon coupling and superconductivity", "method": {"name": "Harmonic phonons and their coupling to the electrons by linear response in r²SCAN, without spin–orbit coupling, and then the isotropic Eliashberg equations, with an assumed μ* of 0.13, the conventional value (arXiv:cond-mat/9604124), which we take at the phonons' root mean square energy", "program": "dft", "known_error": "In our tests on 39 superconductors it gave 0.3 to 5.5 times the measured transition temperature, and typically 1.3 times, on 20 its λ was typically 1.5 times the value inferred from experiment, and a few metals that hardly superconduct, or don't, got transitions of up to 12 K."}, "notes": ["The mesh of phonons stands for a supercell 11 Å wide. The electrons' smearing of 0.4 eV, with which the phonons were calculated, can hide a weak charge-density wave. For the sums over the Fermi surface, the phonons and their coupling were interpolated onto a much denser mesh.", "Our own script gets the gap at 0 K, which is Δ and not 2Δ, from the isotropic transition by Mitrović's fit, the coherence length from that gap, and the penetration depth from λ and the plasma energy, as means over directions for a crystal without defects."], "caution": "Some of these results are doubtful; see the notes after them.", "structure": {"cell": {"a": 3.766, "c": 10.359}, "sites": [["Y", "2a", 0, 0, 0], ["Rh", "4d", 0, 0.5, 0.25], ["B", "4e", 0, 0, 0.3557], ["C", "2b", 0, 0, 0.5]], "relaxed_in": "r²SCAN", "starting_structure": "a calculated one from the Materials Project"}, "values": {"electron_phonon_coupling_lambda": 0.39, "lambda_by_the_element_that_moves": {"Y": 0.08, "Rh": 0.2, "B": 0.08, "C": 0.03}, "three_lowest_branches_share_of_lambda_percent": 27, "most_strongly_coupled_share_of_the_zone_that_gives_half_of_lambda_percent": 35, "superconducting_temperature_K": 0.35, "superconducting_temperature_at_other_mu_star_K": {"0.10": 0.83, "0.16": 0.12}, "superconducting_temperature_anisotropic_K": 0.63, "superconducting_temperature_by_mcmillans_formula_K": 0.41, "superconducting_temperature_by_allen_and_dynes_formula_K": 0.42, "superconducting_gap_meV": 0.053, "london_penetration_depth_nm": 50, "coherence_length_nm": 1500, "sommerfeld_coefficient_with_phonon_enhancement_mJ_per_K2_per_mol_of_formula_units": 6.7, "states_of_both_spins_at_fermi_level_per_eV_per_atom": 0.34, "plasma_energy_eV": 4.7, "root_mean_square_fermi_speed_1e6_m_per_s": 0.55, "coupling_weighted_logarithmic_mean_phonon_energy_meV": 23, "coupling_weighted_root_mean_square_phonon_energy_meV": 41, "lambda_times_mean_square_phonon_energy_meV2": 650, "phonon_energy_below_which_half_of_lambda_lies_meV": 22, "highest_phonon_energy_meV": 160}, "ground_state": {"method": "r²SCAN", "program": "dft", "energy_above_hull_meV_per_atom": 0, "magnetic_order": "none"}, "notes_on_the_results": {"notes": ["The anisotropic transition temperature is from equations that let the gap vary over the Fermi surface, and follow the density of states away from the Fermi level. At a quarter of that temperature, the middle 90% of the states at the Fermi level have gaps of 0.042 to 0.119 meV, a spread of 93% of their mean. With a transition under 1 K, that spread is unsure, and isn't among the values.", "With an eighth of the points on the mesh for the Fermi surface, λ comes out within 1%, and the transition within 0.1 K. The full mesh's density of states is within 3% of the converged one. The phonons' own mesh wasn't refined. The phonons were calculated directly at none of the wavevectors that would double the primitive cell, so an instability there could be missed."]}, "run_times": {"this_property": ["r²SCAN single point, 2 runs (6 atoms): 4 s (147 k-points) and 5 s (1,200 k-points) on 4 vCPUs (AMD EPYC).", "r²SCAN relaxation (6 atoms, 512 k-points, 4 steps): 8 s on 4 vCPUs (AMD EPYC).", "r²SCAN DFPT electron–phonon coupling with its ground state, Boltzmann resistivity and Eliashberg equations (6 atoms, 9×9×9 k-mesh, 3×3×3 q-mesh, 22×22×22 fine k- and q-mesh): 14 min on 60 vCPUs (AMD EPYC).", "Together these used 14 vCPU-hours."]}}